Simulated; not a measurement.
{"series": "the reactions of one O vacancy (at O227, a vacancy of O) in a stack of amorphous HfO₂ on amorphous InGaZnO₄, by the reagent", "what_changes": "the reagent", "about": "These values are gathered from the members' own records, and the series may have further members that aren't given here. A pair of members is compared in the methods that have both. The methods disagree on it if two put it in opposite orders, each by more than any stated margin, and it's otherwise too close to tell if one is within that margin. Signs are counted likewise. A percentage is null where the mean size is within the margin. Agreement between methods doesn't show that they're right.", "quantities": [{"quantity": "the barrier from the start, in eV", "methods_and_checks": ["Plane-wave PAW DFT, with waves that fade out about a cutoff of 510 eV and end at 561, the one k-point (¼, ¼, ¼) and 0.01 eV of Gaussian smearing. A learned potential proposed each route, and r²SCAN and HSE06 each relaxed its ends and its elastic band, unless a member's note says otherwise. The other hybrids are single points on HSE06's path, and the other functionals on r²SCAN's. Each member has its own lowest route, so the partner atoms can differ, as well as what the series changes. A route has a start and an end. Each is this route's own local minimum, with the reactants or the products side by side, and their lowest form can lie well under it. Against 10 measured activation energies of H₂'s reaction with dangling bonds and of the H's loss, with zero-point terms, HSE06 was 0.35 eV off on average (16% of their size). That missed our marks, but beat predicting no change between like cases. The others' mean misses were: HISS 0.36 eV (17%), r²SCAN 0.39 eV (18%). At the Si and Ge of a channel, its barriers counted from H₂ in the gas were on average 0.33 eV too low (21%), and its energies to free an H atom 0.48 eV too high (18%). Some of the measured barriers count from H₂ dissolved in the oxide, which could move that first error by 0.1 eV (6%) either way. Those are all in Si, SiGe, SiC or SiO₂, and no other material's, passivant's or step's energy was checked."], "members": [{"member": "H that leaves", "note": "The step is H in the O vacancy → the vacancy + H on a nearby anion, in a cell of charge +1. In r²SCAN another route's end, with the products placed otherwise, lies 0.22 eV under this one's, so the barrier from there is that much higher.", "HSE06": 1.21, "HISS": 1.47, "r²SCAN": 1.15}, {"member": "a proton that strips its H", "note": "The step is H in the O vacancy + H on a nearby anion → the vacancy + H₂, in a cell of charge +2. The two paths differ in whether In34–O95 changes, so some of the functionals' spread may come from that.", "HSE06": 1.0, "HISS": 1.07, "r²SCAN": 0.91}], "agreement": {"margin": 0.05, "all methods": {"on_each_member's_sign": {"agree": 2, "disagree": 0}, "on_each_pair's_order": {"agree": 1, "disagree": 0}}, "HISS against HSE06": {"on_each_member's_sign": {"agree": 2, "disagree": 0}, "on_each_pair's_order": {"agree": 1, "disagree": 0}, "mean_difference": 0.165, "mean_absolute_difference_as_percent_of_the_mean_size": 14.9, "mean_absolute_difference_in_changes_between_members_as_percent_of_their_mean_size": 90.5}, "r²SCAN against HSE06": {"on_each_member's_sign": {"agree": 2, "disagree": 0}, "on_each_pair's_order": {"agree": 1, "disagree": 0}, "mean_difference": -0.075, "mean_absolute_difference_as_percent_of_the_mean_size": 6.8, "mean_absolute_difference_in_changes_between_members_as_percent_of_their_mean_size": 14.3}}}, {"quantity": "the reverse barrier, in eV", "methods_and_checks": [{"for": ["H that leaves", "a proton that strips its H"], "about": "Plane-wave PAW DFT, with waves that fade out about a cutoff of 510 eV and end at 561, the one k-point (¼, ¼, ¼) and 0.01 eV of Gaussian smearing. A learned potential proposed each route, and r²SCAN and HSE06 each relaxed its ends and its elastic band, unless a member's note says otherwise. The other hybrids are single points on HSE06's path, and the other functionals on r²SCAN's. Each member has its own lowest route, so the partner atoms can differ, as well as what the series changes. A route has a start and an end. Each is this route's own local minimum, with the reactants or the products side by side, and their lowest form can lie well under it. Against 10 measured activation energies of H₂'s reaction with dangling bonds and of the H's loss, with zero-point terms, HSE06 was 0.35 eV off on average (16% of their size). That missed our marks, but beat predicting no change between like cases. The others' mean misses were: HISS 0.36 eV (17%), r²SCAN 0.39 eV (18%). At the Si and Ge of a channel, its barriers counted from H₂ in the gas were on average 0.33 eV too low (21%), and its energies to free an H atom 0.48 eV too high (18%). Some of the measured barriers count from H₂ dissolved in the oxide, which could move that first error by 0.1 eV (6%) either way. Those are all in Si, SiGe, SiC or SiO₂, and no other material's, passivant's or step's energy was checked."}, {"for": ["H₂"], "about": "Plane-wave PAW DFT, with waves that fade out about a cutoff of 510 eV and end at 561, the one k-point (¼, ¼, ¼) and 0.01 eV of Gaussian smearing. A learned potential proposed each route, and r²SCAN and HSE06 each relaxed its ends and its elastic band, unless a member's note says otherwise. The other hybrids are single points on HSE06's path, and the other functionals on r²SCAN's. Each member has its own lowest route, so the partner atoms can differ, as well as what the series changes. A route has a start and an end. Each is this route's own local minimum, with the reactants or the products side by side, and their lowest form can lie well under it. A site alone was relaxed once from the clean stack's structure, with no search for lower forms. Against 10 measured activation energies of H₂'s reaction with dangling bonds and of the H's loss, with zero-point terms, HSE06 was 0.35 eV off on average (16% of their size). That missed our marks, but beat predicting no change between like cases. The others' mean misses were: HISS 0.36 eV (17%), r²SCAN 0.39 eV (18%). At the Si and Ge of a channel, its barriers counted from H₂ in the gas were on average 0.33 eV too low (21%), and its energies to free an H atom 0.48 eV too high (18%). Some of the measured barriers count from H₂ dissolved in the oxide, which could move that first error by 0.1 eV (6%) either way. Those are all in Si, SiGe, SiC or SiO₂, and no other material's, passivant's or step's energy was checked."}], "members": [{"member": "H that leaves", "note": "The step is H in the O vacancy → the vacancy + H on a nearby anion, in a cell of charge +1. In r²SCAN another route's end, with the products placed otherwise, lies 0.22 eV under this one's, so the barrier from there is that much higher.", "HSE06": 0.54, "HISS": 0.58, "r²SCAN": 0.41}, {"member": "H₂", "note": "The step is the O vacancy + H₂ → 2 H on its cations. In HSE06 and r²SCAN the program warned that an end may lie above its minimum, which would make the barrier from it too low. In HSE06 the path passes a well of at least 0.21 eV, so it is more than one step, and only one of its tops was climbed. In HSE06 the path dips at least 0.21 eV under its start on that side of the top, so the barrier from that dip is higher. In HSE06 the path dips at least 0.08 eV under its end on that side of the top, so the barrier from that dip is higher. In r²SCAN the path passes a well of at least 0.97 eV, so it is more than one step, and only one of its tops was climbed. In r²SCAN the path dips at least 0.47 eV under its start on that side of the top, so the barrier from that dip is higher. In r²SCAN another route's end, with the products placed otherwise, lies 0.10 eV under this one's, so the barrier from there is that much higher. An H lies between its bonds at only one of HSE06's and r²SCAN's tops. So r²SCAN's zero-point terms may not suit the hybrids' barriers, and neither the hybrids' rates nor an isotope ratio is given.", "r²SCAN": 0.99, "r²SCAN+rVV10": 0.98, "RPBE": 0.75}, {"member": "a proton that strips its H", "note": "The step is H in the O vacancy + H on a nearby anion → the vacancy + H₂, in a cell of charge +2. The two paths differ in whether In34–O95 changes, so some of the functionals' spread may come from that.", "HSE06": 0.57, "HISS": 0.52, "r²SCAN": 0.64}], "agreement": {"margin": 0.05, "all methods": {"on_each_member's_sign": {"agree": 3, "disagree": 0}, "on_each_pair's_order": {"agree": 0, "disagree": 1}}, "HSE06 against r²SCAN": {"on_each_member's_sign": {"agree": 2, "disagree": 0}, "on_each_pair's_order": {"agree": 0, "disagree": 0, "too_close_to_tell": 1}, "mean_difference": 0.03, "mean_absolute_difference_as_percent_of_the_mean_size": 19.0, "mean_absolute_difference_in_changes_between_members_as_percent_of_their_mean_size": 87.0}, "HISS against r²SCAN": {"on_each_member's_sign": {"agree": 2, "disagree": 0}, "on_each_pair's_order": {"agree": 0, "disagree": 1}, "mean_difference": 0.025, "mean_absolute_difference_as_percent_of_the_mean_size": 27.6, "mean_absolute_difference_in_changes_between_members_as_percent_of_their_mean_size": 126.1}}}, {"quantity": "the reaction energy, in eV", "methods_and_checks": ["Plane-wave PAW DFT, with waves that fade out about a cutoff of 510 eV and end at 561, the one k-point (¼, ¼, ¼) and 0.01 eV of Gaussian smearing. A learned potential proposed each route, and r²SCAN and HSE06 each relaxed its ends and its elastic band, unless a member's note says otherwise. The other hybrids are single points on HSE06's path, and the other functionals on r²SCAN's. Each member has its own lowest route, so the partner atoms can differ, as well as what the series changes. A route has a start and an end. Each is this route's own local minimum, with the reactants or the products side by side, and their lowest form can lie well under it. Against 10 measured activation energies of H₂'s reaction with dangling bonds and of the H's loss, with zero-point terms, HSE06 was 0.35 eV off on average (16% of their size). That missed our marks, but beat predicting no change between like cases. The others' mean misses were: HISS 0.36 eV (17%), r²SCAN 0.39 eV (18%). At the Si and Ge of a channel, its barriers counted from H₂ in the gas were on average 0.33 eV too low (21%), and its energies to free an H atom 0.48 eV too high (18%). Some of the measured barriers count from H₂ dissolved in the oxide, which could move that first error by 0.1 eV (6%) either way. Those are all in Si, SiGe, SiC or SiO₂, and no other material's, passivant's or step's energy was checked."], "members": [{"member": "H that leaves", "note": "The step is H in the O vacancy → the vacancy + H on a nearby anion, in a cell of charge +1. In r²SCAN another route's end, with the products placed otherwise, lies 0.22 eV under this one's, so the barrier from there is that much higher.", "HSE06": 0.67, "HISS": 0.89, "r²SCAN": 0.74}, {"member": "a proton that strips its H", "note": "The step is H in the O vacancy + H on a nearby anion → the vacancy + H₂, in a cell of charge +2. The two paths differ in whether In34–O95 changes, so some of the functionals' spread may come from that.", "HSE06": 0.43, "HISS": 0.54, "r²SCAN": 0.27}], "agreement": {"margin": 0.05, "all methods": {"on_each_member's_sign": {"agree": 2, "disagree": 0}, "on_each_pair's_order": {"agree": 1, "disagree": 0}}, "HISS against HSE06": {"on_each_member's_sign": {"agree": 2, "disagree": 0}, "on_each_pair's_order": {"agree": 1, "disagree": 0}, "mean_difference": 0.165, "mean_absolute_difference_as_percent_of_the_mean_size": 30.0, "mean_absolute_difference_in_changes_between_members_as_percent_of_their_mean_size": 45.8}, "r²SCAN against HSE06": {"on_each_member's_sign": {"agree": 2, "disagree": 0}, "on_each_pair's_order": {"agree": 1, "disagree": 0}, "mean_difference": -0.045, "mean_absolute_difference_as_percent_of_the_mean_size": 20.9, "mean_absolute_difference_in_changes_between_members_as_percent_of_their_mean_size": 95.8}}}]}